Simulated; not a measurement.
{"step": "Ru(C2H5)Cl3* → RuCl3* + C2H5*", "face": "Ru(0001)", "about": "Part of a network of reactions for the thermal atomic layer deposition of Ru on itself. The slab was cut from the crystal at rev-vdW-DF2's lattice (a = 2.711, c = 4.276 Å), and is 6.4 Å thick, with its lowest 50% of atoms held. In rev-vdW-DF2's tests of this slab with Cl, CO and an adatom, a finer k-mesh than the energies' moved an energy of adsorption by up to 0.01 eV (0.5%), a wider cell (where the site was the same) by 0.01 eV (0.6%), and more held layers by 0.07 eV (3.3%), where the percentages are of those energies' mean size.", "method": "Plane-wave PAW DFT in our DFT code. rev-vdW-DF2 made the structures and vibrations, from starts that learned potentials proposed, and r²SCAN+rVV10, optB88-vdW and RPBE are single points on those structures. optB88-vdW is close kin to rev-vdW-DF2, so their agreement shows little, and RPBE has no dispersion, so it binds large fragments too weakly. A star marks what is adsorbed. Each fragment is alone in its cell on a clean face, where a film that grows is crowded and rough. Energies are electronic, with no zero-point energy unless they say so. The slab is Ru64, with its lowest 32 atoms held, in a cell of 1.02 nm² by 25 Å, with a dipole correction. Its k-mesh is 2×2 shifted for structures and 3×3 shifted for energies, which are extrapolated from a Gaussian smearing of 0.2 eV. Each energy had a search for lower electronic states. rev-vdW-DF2's also tested for a magnet, and the other methods have spin only where it found one. Wavenumbers are with the slab held still, so by the reduced mass the stretch of a bond to one of its atoms is too low, by up to about half where that atom is much the lighter. Reactants and products are each at their lowest found, and apart, from runs that aren't among those timed here. Atoms count as bonded within 1.22 times the sum of their covalent radii plus 0.1 Å, and hollows of different stacking aren't told apart.", "search": "The learned potential PET-MAD began 18 scans and 40 guesses with the bonds half made, and refined the lowest, which it also tried at 24 other places. Another learned potential climbed from 32 copies of the lowest tops. DFT tried 4 of the lowest paths, and a lower one may exist. Moves between sites and conformers are taken to be faster than the step. One calculator jumped between all these structures, which is the likely cause of any warning on its trajectory's energy.", "known_errors": ["Against 15 barriers of small molecules on Ru, Rh, Ir and NiAl, derived from measurements (three are those of functionals that match molecular beams, one of them RPBE), the mean absolute error was 0.41 eV (46% of the mean size) in rev-vdW-DF2, 0.50 (55%) in r²SCAN+rVV10, 0.35 (39%) in optB88-vdW and 0.16 (18%) in RPBE. On average rev-vdW-DF2 put the 7 from the gas 0.56 eV (77%) too low, the 5 splittings on the surface 0.29 eV (31%) too low and the 3 recombinations 0.28 eV (22%) too high. In rev-vdW-DF2, 29 differences between them of over 0.2 eV (0.87 on average) were 58% off, and 86% had the right sign. So rev-vdW-DF2 missed our pass mark (0.2 eV and 25%, with differences under 50% off and 85% right in sign). RPBE met it. Trends between faces are barely tested. No measured case had a halogen, a precursor or a large ligand, or was on Mo or a silicide.", "In all 26 whole reactions that were checked against tabulated enthalpies (of metal halides, carbonyls and RuO₄), all four methods put the way from the gaseous precursor to the film too far uphill, by a mean 1.6 to 1.9 eV a molecule (47% to 57% of the mean size). Their spread doesn't show this error, and how it's shared among the steps is unknown.", "A random 162 steps were searched again on PET-MAD alone, about three times as hard and from another seed. In rev-vdW-DF2 its top was over 0.1 eV lower (about 14% of a typical barrier) in 24, and that much higher in 11. Only 10 of the lower ones were converged saddles that lead to the products, and those were at most 0.5 eV lower.", "As a test of the program alone, VASP made r²SCAN+rVV10 single points on the same structures for 1099 steps of smaller fragments without spin. Its barriers differed from our DFT code's by a mean 0.004 eV (0.6% of their mean size), and by at most 0.03."], "outcome": "The top is a saddle that was converged on DFT's forces, with a negative curvature along its mode. DFT relaxations from its two sides gave the structures before and after it. Those could stop at 0.05 eV/Å, so either may be a shelf and no true minimum.", "top_above_the_reactants_eV": {"rev-vdW-DF2": 0.56, "r²SCAN+rVV10": 0.56, "optB88-vdW": 0.57, "RPBE": 0.8, "range": "0.24 eV, 39% of their mean size (0.01 eV without RPBE)"}, "reaction_energy_eV": {"rev-vdW-DF2": 0.24, "r²SCAN+rVV10": 0.33, "optB88-vdW": 0.29, "RPBE": 0.29, "range": "0.09 eV, 31% of their mean size (0.09 eV without RPBE)", "signs": "agree"}, "rates": {"about": "By transition-state theory, at kT/h over the highest in free energy of the top and the two sides, with no tunnelling, diffusion or count of equivalent paths. Where two fragments meet, a constant is per site, and is to be multiplied by both coverages. The adsorbate's atoms vibrate harmonically on a rigid slab, with imaginary modes and those under 50 cm⁻¹ raised to that, which understates the entropy of what is loosely bound.", "°C": [200, 300, 400], "forward": {"rev-vdW-DF2_zero_point_change_to_the_top_eV": -0.09, "rev-vdW-DF2_prefactor_over_the_top_at_300_°C_per_s": "5.4e+12", "log10_rate_constant_per_s": {"rev-vdW-DF2": [7.7, 8.7, 9.3], "r²SCAN+rVV10": [7.7, 8.6, 9.3], "optB88-vdW": [7.6, 8.6, 9.2], "RPBE": [5.2, 6.5, 7.5], "range": [2.5, 2.2, 1.8], "range_without_RPBE": [0.1, 0.1, 0.1]}}, "backward": {"rev-vdW-DF2_zero_point_change_to_the_top_eV": -0.03, "rev-vdW-DF2_prefactor_over_the_top_at_300_°C_per_s": "9.7e+11", "log10_rate_constant_per_s": {"rev-vdW-DF2": [8.9, 9.4, 9.8], "r²SCAN+rVV10": [9.8, 10.2, 10.5], "optB88-vdW": [9.3, 9.8, 10.2], "RPBE": [6.8, 7.7, 8.4], "range": [3.0, 2.5, 2.1], "range_without_RPBE": [0.9, 0.8, 0.7]}}}, "in_rev-vdW-DF2": {"apart": {"Ru(C2H5)Cl3*": "Ru to 3 Ru; Cl to 2 Ru; Cl to 3 Ru; Cl to 1 Ru", "RuCl3*": "Ru to 3 Ru; Cl to 1 Ru (×2); Cl to 2 Ru", "C2H5*": "C to 3 Ru; H to 1 Ru (×2)"}, "along_the_path": {"before": {"eV_against_the_top_on_the_structures_mesh": -0.24, "parting_Ru1–C2_Å": 2.31, "bonded": "Ru to 3 Ru; C to 1 Ru; Cl to 2 Ru (×2); Cl to 1 Ru"}, "top": {"eV_against_the_top_on_the_structures_mesh": 0.0, "parting_Ru1–C2_Å": 2.82, "bonded": "Ru to 3 Ru; C to 1 Ru; H to 1 Ru; Cl to 2 Ru (×2); Cl to 1 Ru"}, "after": {"eV_against_the_top_on_the_structures_mesh": -0.75, "parting_Ru1–C2_Å": 3.1, "bonded": "Ru to 4 Ru; C to 2 Ru; H to 1 Ru; Cl to 3 Ru; Cl to 1 Ru; Cl to 2 Ru"}}, "at_the_top": {"bonds_to_the_slab_Å": {"Ru1–Ru(s)": [2.43, 2.73, 2.87], "C2–Ru(s)": [2.14], "H8–Ru(s)": [2.0], "Cl9–Ru(s)": [2.48, 2.65], "Cl10–Ru(s)": [2.41], "Cl11–Ru(s)": [2.49, 2.69]}, "own_bonds_Å": {"C2–C5": 1.52, "Ru1–Cl9": 2.49, "Ru1–Cl10": 2.37, "Ru1–Cl11": 2.4}, "bader_charge_e": -1.09, "bader_charges_e": {"Ru1": 0.49, "C2": -0.23, "C5": -0.0, "Cl9": -0.44, "Cl10": -0.46, "Cl11": -0.46}, "work_function_eV": {"clean": 5.3, "with_it": 4.64}, "d_band_centre_of_the_bonded_atoms_when_clean_eV": -1.46, "largest_move_of_a_slab_atom_Å": 0.16, "wavenumbers_cm-1": "210i 43 62 80 114 119 134 136 163 183 188 197 199 212 239 278 280 361 428 836 934 978 1112 1122 1301 1317 1382 1470 2526 2571 2675 2915 3035", "structure_Å": "Ru1 0.00 0.00 2.10; C2 -0.78 -2.71 2.08; H3 -1.04 -1.89 2.81; H4 -1.75 -3.30 2.09; C5 0.34 -3.56 2.66; H6 0.00 -4.12 3.55; H7 1.23 -2.98 2.92; H8 0.69 -4.42 2.00; Cl9 0.59 2.42 2.15; Cl10 -2.27 0.57 2.45; Cl11 2.32 -0.58 2.18; Ru(s) -0.57 -1.82 0.15; Ru(s) -1.94 0.55 0.07; Ru(s) 0.75 0.52 -0.15; Ru(s) 0.78 -4.17 0.02; Ru(s) -0.56 2.94 0.02; Ru(s) 2.11 2.90 0.03; Ru(s) 2.17 -1.80 0.01; Ru(s) 3.48 0.54 0.02"}}, "notes": ["Past the top further bonds part, to give RuCl2* + C2H5* + Cl*, so the path doesn't end at the equation's products, and any backward rate follows only from detailed balance."], "run_times": ["a search for a fragment's poses with the learned potential PET-MAD (75 atoms): 492 s on 16 vCPUs (Intel Xeon).", "a search for a step's saddles with the learned potential PET-MAD (75 atoms): 1,231 s on 16 vCPUs (AMD EPYC).", "rev-vdW-DF2 search for a saddle and its ends in our DFT code, with the learned potential PET-MAD choosing the steps, 2 runs (75 atoms): 932 to 2,268 s each on 16 vCPUs (AMD EPYC).", "rev-vdW-DF2 relaxation of a slab in our DFT code (64 atoms): 29 s on 16 vCPUs (AMD EPYC).", "rev-vdW-DF2 single point on a slab in our DFT code, with a search for lower electronic states, 3 runs (64 to 75 atoms): 18 to 743 s each on 16 vCPUs (AMD EPYC, Intel Xeon).", "r²SCAN+rVV10 single point on a slab in our DFT code, with a search for lower electronic states, 2 runs (64 to 75 atoms): 115 to 240 s each on 16 vCPUs (AMD EPYC, Intel Xeon).", "optB88-vdW single point on a slab in our DFT code, with a search for lower electronic states, 2 runs (64 to 75 atoms): 35 to 90 s each on 16 vCPUs (AMD EPYC).", "RPBE single point on a slab in our DFT code, with a search for lower electronic states, 2 runs (64 to 75 atoms): 31 to 53 s each on 16 vCPUs (AMD EPYC).", "searches for saddles and their ends with a learned potential, and not DFT (75 atoms): 25 s on one shared H100.", "rev-vdW-DF2 force constants of an adsorbate by finite differences in our DFT code, 2 runs (75 atoms): 533 to 1,748 s each on 16 vCPUs (Intel Xeon)."]}